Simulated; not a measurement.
{"formula": "CaBiF5", "space_group": "C2/c", "property": "relaxed structure and formation energy", "method": {"name": "r²SCAN", "program": "dft", "known_error": "On oxides and halides in our tests, it missed measured formation enthalpies by 0.07 eV per atom and volumes by 1% on average. Its competing phases and elements may have used any of our builds. Put on one zero, their energies agreed within 0.13 meV per atom in nine of ten, but about one magnetic run in fifty ended in another state."}, "notes": ["A learned potential took the relaxation's first steps, and DFT finished it. No distortion of lower symmetry was looked for, except any that an order of spins or orbitals brings, so the crystal may be unstable against one.", "The values with spin–orbit coupling rest on a further run, with no atom moved. All the others leave it out. In our tests on four compounds of Pb, formation energies lay 0.12 eV per atom below measured enthalpies on average without the coupling, and 0.03 below with it.", "The hull is built from a list of measured and predicted phases of these elements, in the same method. Most of those were relaxed by a learned potential and then loosely by DFT, which in a few left the potential's cell as it was.", "Without spin–orbit coupling, which lowers free atoms of Tl, Pb, Bi and Po, the cohesive energy is too high.", "A label such as F1 counts that element's sites, in the structure's order.", "The formation energy is relative to fcc Ca, rhombohedral Bi and F₂ molecules.", "The relaxed crystal is itself among the listed phases, one from the Materials Project.", "Without spin–orbit coupling, the gap in r²SCAN of a compound of Pb, Bi or Po can be far wider than the real one, as it is in PbTe and Bi₂Te₃.", "With spin–orbit coupling a gap in r²SCAN is usually too narrow, so it needn't be nearer the real one than the gap without."], "values": {"formation_energy_eV_per_atom": -3.175, "energy_above_hull_meV_per_atom": 137, "cohesive_energy_eV_per_atom": 4.43, "band_gap_eV": 4.33, "gap_is_direct": true, "least_direct_gap_eV": 4.33, "density_g_per_cm3": 4.39, "volume_Å3_per_atom": 18.6, "magnetic_order": "none", "formation_energy_with_spin_orbit_eV_per_atom": -3.089, "band_gap_with_spin_orbit_eV": 3.78, "least_direct_gap_with_spin_orbit_eV": 3.78, "dimensions_of_bonding": 3, "is_polar": false, "nearest_neighbours_Å": {"Ca–F": 2.2, "Bi–F": 2.22}, "neighbours": {"Ca": "7 F (5 at 2.20 to 2.37 and 2 at 2.74 Å) [distorted CaF₇ pentagonal bipyramid]", "Bi": "6 F (2 at 2.22, 2 at 2.27 and 2 at 2.30 Å) [BiF₆ octahedron, angles 76 to 104°]", "F1": "2 Bi at 2.30 Å and 1 Ca at 2.37 Å", "F2": "1 Bi at 2.27 Å and 2 Ca at 2.27 and 2.74 Å", "F3": "1 Ca at 2.20 Å and 1 Bi at 2.22 Å"}, "shortest_distances_of_other_pairs_Å": {"Ca–Bi": 3.93}, "lowest_mixture_of_other_formulas": [{"formula": "BiF3", "space_group": "Pnma", "share_of_atoms": 0.571, "formation_energy_eV_per_atom": -2.612, "structure_is_from": "the Materials Project"}, {"formula": "CaF2", "space_group": "Fm-3m", "share_of_atoms": 0.429, "formation_energy_eV_per_atom": -4.245, "structure_is_from": "the Materials Project"}], "energy_above_that_mixture_meV_per_atom": 137}, "structure": {"cell": {"a": 9.687, "b": 7.099, "c": 8.332, "beta": 114.63}, "sites": [["Ca", "4e", 0, 0.4699, 0.25], ["Bi", "4a", 0, 0, 0], ["F", "4e", 0, 0.1358, 0.25], ["F", "8f", 0.0138, 0.3135, 0.9569], ["F", "8f", 0.2497, 0.4672, 0.3643]], "relaxed_in": "r²SCAN", "before_relaxation": {"source": "a calculated one from the Alexandria database", "space_group": "C2/c", "cell": {"a": 9.835, "b": 7.156, "c": 8.479, "beta": 115.39}, "sites": [["Ca", "4e", 0, 0.4717, 0.25], ["Bi", "4a", 0, 0, 0], ["F", "4e", 0, 0.1321, 0.25], ["F", "8f", 0.0136, 0.3121, 0.9544], ["F", "8f", 0.2493, 0.4688, 0.3663]]}}, "notes_on_the_results": {"notes": ["Through its 7 F, Ca shares edges with 2 Ca and 2 Bi, and corners with 4 Bi. Through its 6 F, Bi shares edges with 2 Ca, and corners with 4 Ca and 2 Bi (Bi–F–Bi 130°).", "Another structure of this formula, one from the Materials Project in space group P2_1/c, lies 99 meV per atom below the crystal. That structure has a formation energy of −3.273 eV per atom and 14.8 Å³ per atom, and is listed with 28 atoms in its primitive cell. On its own mesh of k-points, that structure's gap is 5.1 eV in r²SCAN.", "No moments survive from a start with parallel spins.", "The band gap is direct, at a point near k = (0, 0.51, 0). Here k is in the reciprocal axes of the conventional cell."]}, "run_times": {"relaxation_and_ground_state": ["The learned potential PET-MAD, first guess at the structure, which DFT may not use (14 atoms): 22 s on 4 vCPUs (AMD EPYC).", "r²SCAN single point, 3 runs (14 atoms): from 7 s (30 k-points) to 17 s (144 k-points) on 4 vCPUs (AMD EPYC), summing to 39 s.", "r²SCAN relaxation (14 atoms, 45 k-points, 5 steps): 5 s on 16 vCPUs (AMD EPYC).", "r²SCAN single point with band energies (14 atoms, 45 k-points, bands at 107 k-points): 8 s on 16 vCPUs (AMD EPYC).", "r²SCAN single point with band energies, 2 runs (14 atoms, 45 k-points): 7 s (bands at 8 k-points) and 8 s (bands at 22 k-points) on 4 vCPUs (AMD EPYC).", "r²SCAN+SOC single point with band energies, 2 runs (14 atoms, 30 k-points): 10 s (bands at 13 k-points) and 16 s (with a search for the band edges over many further k-points) on 16 vCPUs (AMD EPYC).", "Together these used 15 vCPU-minutes."]}}